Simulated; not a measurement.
{"formula": "Ba4Ir6O19", "space_group": "I23", "property": "Mössbauer parameters", "of": {"nucleus": "193Ir"}, "method": {"name": "r²SCAN", "program": "dft", "known_error": "These runs use the DFT code's usual PAW data, as the ground state did."}, "notes": ["The hyperfine field rests on the calculated magnetic order, leaves out its orbital and dipolar parts, which can be as large, and isn't given as a value. It has hardly been tested at this nucleus, and may be several times off.", "Spin–orbit coupling is left out, which can move the gradients at and beside Ir. In our tests it moved some heavy elements' by next to nothing, and Bi's in Bi₂Se₃ by over half.", "The gradients are those of the magnetic state, whose order, uneven filling of the orbitals or slight distortion can give a site a gradient or an asymmetry that the structure's symmetry forbids.", "The gradient at Ir depends on how its open d shell is filled, which spin–orbit coupling, left out here, can change. In our tests on four salts of Fe with nearly degenerate d orbitals, the splittings were mostly 1.6 to 3 times too large.", "A range runs over a site's atoms, which the magnetic state makes differ.", "The remaining notes are on the crystal's structure and ground state.", "Without a U, r²SCAN can turn an insulating oxide or halide with moments into a metal.", "The magnetic orders were compared without spin–orbit coupling, which is strong on Ir, and can change which is lowest.", "r²SCAN can give a metal moments that are too large, or that the real one lacks, and can choose the wrong order."], "caution": "The crystal's structure or ground state is in some doubt; see the notes after the results.", "structure": {"cell": {"a": 9.435}, "sites": [["Ba", "8c", 0.1544, 0.1544, 0.1544], ["Ir", "12e", 0.1597, 0.5, 0], ["O", "2a", 0, 0, 0], ["O", "12d", 0.3634, 0, 0], ["O", "24f", 0.0093, 0.2962, 0.6533]], "relaxed_in": "r²SCAN", "starting_structure": "a guess, made by putting other elements into another crystal's structure, and relaxing or resizing it with learned potentials"}, "values": {"sites": {"Ir": {"isomer_shift_mm_per_s": {"from": -0.08, "to": 0.01}, "quadrupole_splitting_mm_per_s": {"from": -3.41, "to": -2.63}, "Vzz_1e21_V_per_m2": {"from": -21.5, "to": -16.2}, "asymmetry": {"from": 0.41, "to": 0.58}, "Vzz_axis": "along ⟨100⟩", "contact_hyperfine_field_T": null}}}, "ground_state": {"method": "r²SCAN", "program": "dft", "energy_above_hull_meV_per_atom": 0, "magnetic_order": "antiferromagnetic"}, "notes_on_the_results": {"notes": ["The parameters are for atoms at rest. Velocities are for the γ ray of 73 keV. The splitting has the sign of eQVzz, for the ground level's tabulated quadrupole moment Q of +751 mb (Stone, IAEA, INDC(NDS)-0833, 2021).", "At Ir the calculation gives a contact hyperfine field of size 11.7 to 34.4 T.", "By Löwdin's projections in the DFT code, Ir's d orbitals hold 6.82 electrons, and dxy + dx²−y² − (dxz + dyz)/2 − dz² is −0.21, with z along the axis of Vzz. These counts move charge from anions to cations, so they compare only between sites with like neighbours, and to about 0.03 electron. A positive imbalance makes Vzz more positive, but uneven p orbitals, which aren't counted, often outweigh it.", "The isomer shift is against Ir metal, from the density at the nucleus by a straight line that is fitted to the measured shifts of 7 sites. So few sites make the known error itself unsure, and five of them are complex ions, which we calculated in salts of our own choice.", "The remaining notes are on the crystal's structure and ground state.", "Spin–orbit coupling takes the ground state's density of states at the Fermi level from 0.28 to 0.46 per eV per atom.", "By the formula's charges, its Ir has four 5d electrons, and in an octahedron spin–orbit coupling usually leaves such an ion with no moment (J = 0). So the real crystal may well have no moments on Ir, and no order of them. In our tests K₂OsBr₆ and Ba₂YIrO₆ kept their moments even with the coupling, though both are really non-magnetic (Warzanowski et al., doi:10.1103/PhysRevB.108.125120, 2023; and Hammerath et al., arXiv:1707.06027, 2017)."]}, "run_times": {"this_property": ["r²SCAN single point with electric field gradients (58 atoms, 128 k-points, spin-polarised): 6.5 min on 16 vCPUs (Intel Xeon).", "r²SCAN single point with electric field gradients on a coarser k-mesh as a check (58 atoms, 60 k-points, spin-polarised): 97 s on 16 vCPUs (Intel Xeon).", "r²SCAN single point (58 atoms, 108 k-points, spin-polarised): 7.9 min on 16 vCPUs (AMD EPYC).", "Together these used 4.3 vCPU-hours."]}}